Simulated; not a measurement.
{"formula": "NHS7", "space_group": "Pnma", "property": "electric field gradients and quadrupole couplings", "method": {"name": "r²SCAN+rVV10", "program": "dft", "known_error": "In our tests on 74 crystals, 83 quadrupole couplings of various elements lay typically 10% from the measured ones, and within 25% four times in five, though small ones can be far off."}, "notes": ["The gradients are for atoms at rest. Vzz is the tensor's principal value of largest size. A coupling is the size of eQVzz/h, for the isotope's tabulated quadrupole moment Q (Stone, IAEA, INDC(NDS)-0833, 2021). A site's number counts its element's sites in the structure's order.", "Our tests had no ²H, and no ¹⁴N in a molecule. Where water or a CH₃, NH₃ or NH₄ group turns, a measured coupling is an average, and can be far smaller.", "The remaining notes are on the crystal's structure and ground state.", "In a crystal of molecules, the gap in r²SCAN+rVV10 was typically 35 to 45% narrower than by G₀W₀ in our tests."], "caution": "The crystal's structure or ground state is in some doubt; see the notes after the results.", "structure": {"cell": {"a": 7.746, "b": 13.183, "c": 7.579}, "sites": [["N", "4c", 0.2352, 0.25, 0.2121], ["H", "4c", 0.1041, 0.25, 0.1994], ["S", "4c", 0.3888, 0.25, 0.7975], ["S", "8d", 0.0271, 0.624, 0.1632], ["S", "8d", 0.1692, 0.6375, 0.7429], ["S", "8d", 0.2216, 0.5818, 0.9902]], "relaxed_in": "r²SCAN+rVV10", "starting_structure": "a measured one from the Crystallography Open Database"}, "values": {"sites": {"N": {"Vzz_1e21_V_per_m2": -10.4, "asymmetry": 0.43, "Vzz_axis": "at 80° to the line to its nearest atom, an H", "isotope": "14N", "quadrupole_coupling_size_MHz": 5.14, "highest_NQR_line_MHz": 4.41}, "H": {"Vzz_1e21_V_per_m2": 3.37, "asymmetry": 0.17, "isotope": "2H", "quadrupole_coupling_size_MHz": 0.233, "highest_NQR_line_MHz": 0.184}, "S1": {"Vzz_1e21_V_per_m2": -26.0, "asymmetry": 0.55, "isotope": "33S", "quadrupole_coupling_size_MHz": 43.7, "highest_NQR_line_MHz": 22.9}, "S2": {"Vzz_1e21_V_per_m2": -25.8, "asymmetry": 0.53, "isotope": "33S", "quadrupole_coupling_size_MHz": 43.3, "highest_NQR_line_MHz": 22.6}, "S3": {"Vzz_1e21_V_per_m2": -30.2, "asymmetry": 0.57, "isotope": "33S", "quadrupole_coupling_size_MHz": 50.6, "highest_NQR_line_MHz": 26.7}, "S4": {"Vzz_1e21_V_per_m2": -24.6, "asymmetry": 0.6, "isotope": "33S", "quadrupole_coupling_size_MHz": 41.3, "highest_NQR_line_MHz": 21.9}}}, "ground_state": {"method": "r²SCAN+rVV10", "program": "dft", "energy_above_hull_meV_per_atom": 103, "magnetic_order": "none"}, "notes_on_the_results": {"notes": ["By Löwdin's projections, N's p orbital along the axis of Vzz holds 1.74 electrons, and the two across it 1.23 each on average. These counts move charge from anions to cations, so they compare only between sites with like neighbours, and to about 0.03 electron. In our tests such counts followed large changes of a gradient, but not always those of about 10%.", "The remaining notes are on the crystal's structure and ground state.", "Learned potentials relaxed some other structures of this formula and put them higher, and DFT didn't calculate them, so one may still be lower."]}, "run_times": {"this_property": ["r²SCAN+rVV10 single point with electric field gradients (36 atoms, 75 k-points): 15 s on 16 vCPUs (Intel Xeon).", "r²SCAN+rVV10 single point (36 atoms, 75 k-points): 50 s on 16 vCPUs (Intel Xeon).", "Together these used 17 vCPU-minutes."]}}